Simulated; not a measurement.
{"formula": "Y2MgRh5Si2", "space_group": "P4/mbm", "property": "Bader charges", "method": {"name": "r²SCAN, with Bader's analysis of the density", "program": "our DFT code", "known_error": "In our tests on over 100 crystals, our DFT code's and VASP's mean charges of an element differed by 0.01 e in the median, and by about 0.3 e at most, in perchlorates, where our DFT code's match a calculation with all the electrons."}, "notes": ["Sites are numbered by element in the order of the structure's list, and are given only where an element's atoms differ by 0.05 e or more.", "A Bader charge is not an oxidation state: in a salt it's usually smaller, and in an alloy it also counts how the atoms share the space.", "Our own script averages the atoms' charges, and gives any maximum of the density on a bond between two like atoms of a non-metal or metalloid to those atoms.", "Electrons between the atoms, as in an electride, count as an atom's unless the density has a maximum there."], "structure": {"cell": {"a": 9.835, "c": 3.406}, "sites": [["Y", "4g", 0.1747, 0.6747, 0], ["Mg", "2a", 0, 0, 0], ["Rh", "2c", 0, 0.5, 0.5], ["Rh", "8j", 0.0693, 0.2176, 0.5], ["Si", "4g", 0.376, 0.876, 0]], "relaxed_in": "r²SCAN", "starting_structure": "a calculated one from the Alexandria database"}, "values": {"mean_charges_e": {"Y": 1.73, "Mg": 1.56, "Rh": -1.27, "Si": 0.66}, "charges_of_unlike_sites_e": {"Rh1": -1.06, "Rh2": -1.32}, "mean_basin_volumes_Å3": {"Y": 14.0, "Mg": 6.0, "Rh": 21.9, "Si": 10.6}}, "ground_state": {"method": "r²SCAN", "program": "our DFT code", "energy_above_hull_meV_per_atom": 2, "magnetic_order": "none"}, "run_times": {"this_property": ["Our DFT code, r²SCAN single point with Bader charges (20 atoms, 288 k-points): 15 s on 16 vCPUs (AMD EPYC)."]}}